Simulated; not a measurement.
{"formula": "U4Al7Si5", "space_group": "I4/mmm", "property": "surface energy and work function", "of": {"face": "(1 1 2)", "termination": "U4Al7Si5, with U4Al7Si5 at 2.33 Å beneath it as cut"}, "method": {"name": "r²SCAN on a slab", "program": "dft", "known_error": "In our r²SCAN tests on four faces of Fe and Ni, work functions were 0.25 to 1.0 eV too low, and Fe's mean surface energy matched measurement; other magnets' are untested."}, "notes": ["The slab was started in the crystal's magnetic order, and no other was tried at the face.", "Its f electrons can settle in other orbitals than the crystal's, which isn't checked directly. In our tests that moved a metal's surface energy by about 0.1 J/m², and made an oxide's far too high.", "The surface stress is rough: in our test on one face of a metal, it went from 0.8 to 1.9 N/m with the mesh and the thickness.", "The moments are sizes, for each element's outermost atoms, however deep those lie. Each is within a sphere whose radius is about 0.4 of its atom's shortest bond, so a change in that bond at the face changes the value by that alone.", "The cut breaks 11.5 U–Al (2.97 to 3.06 Å), 9.9 Al–Al (2.92 to 3.00 Å), 8.2 U–Si (2.85 to 2.93 Å) and 3.3 Al–Si (3.04 Å) bonds per nm², for the two new faces together.", "The slab is bare and stoichiometric. A learned potential (PET-OMat) chose its cut and starting positions, from which r²SCAN relaxed it. A reconstruction may have been missed, and no other thickness was tried.", "The values leave out spin–orbit coupling.", "The remaining notes are on the crystal's structure and ground state.", "A partly filled 5f shell has several states in r²SCAN, and a calculation can end in one that is up to 0.1 eV per atom above the lowest, with another gap and another ranking of the magnetic orders. In our tests, r²SCAN's volumes for metals with moments on uranium ran from 4% too small to 7% too large.", "DFT can miss strong correlation in the 5f bands of uranium, so the real states at the Fermi level may be quite different.", "r²SCAN can give a metal moments that are too large, or that the real one lacks, and can choose the wrong order."], "caution": "Some of these results are doubtful; see the notes after them.", "structure": {"cell": {"a": 8.375, "c": 16.698}, "sites": [["U", "16m", 0.2442, 0.2442, 0.1169], ["Al", "4e", 0, 0, 0.3751], ["Al", "8g", 0, 0.5, 0.1267], ["Al", "16n", 0, 0.2465, 0.2533], ["Si", "4e", 0, 0, 0.144], ["Si", "8i", 0.2848, 0, 0], ["Si", "8j", 0.2359, 0.5, 0]], "relaxed_in": "r²SCAN", "starting_structure": "a measured one from the Crystallography Open Database", "slab": {"atoms": 96, "thickness_A": 14.5, "surface_cell": {"a": 10.24, "b": 11.84, "gamma": 90.0}}}, "values": {"surface_energy_J_per_m2": 1.32, "work_function_eV": 3.72, "tensile_surface_stress_averaged_over_directions_N_per_m": -0.5, "outer_atoms_move_out_from_slab_middle_A": {"U": {"least": -0.08, "greatest": 0.03}, "Si": 0.0, "Al": {"least": -0.05, "greatest": 0.07}}, "moment_within_spheres_of_topmost_atoms_μB": {"U": 2.31}, "their_moment_within_spheres_in_the_crystal_μB": {"U": 1.94}}, "ground_state": {"method": "r²SCAN", "program": "dft", "energy_above_hull_meV_per_atom": 3, "magnetic_order": "antiferromagnetic"}, "notes_on_the_results": {"notes": ["Those differ slightly, which adds to the error of any difference between the runs, and can by itself fail a check.", "Another cut of this face gives 1.4 J/m².", "The remaining notes are on the crystal's structure and ground state.", "The ground state's moments on uranium are the spins alone, without the orbital moments that spin–orbit coupling brings. The real moments on uranium, and their order, may be quite different, and in many such metals they vanish."]}, "run_times": {"this_property": ["The learned potential PET-OMat, first guess at the structure, which DFT may not use (32 atoms): 12 s on 4 vCPUs (AMD EPYC).", "The learned potential PET-OMat, screening and relaxations of candidate slabs, 4 runs: from 93 s (at most 96 atoms, 1 face) to 4.3 min (at most 96 atoms, 7 faces) on 16 vCPUs, summing to 10 min.", "r²SCAN relaxation in a fixed cell, 5 runs (spin-polarised, cell with vacuum): from 5.5 min (64 atoms, 25 k-points, 10 steps) to 26 min (64 atoms, 20 k-points, 11 steps) on 16 vCPUs (AMD EPYC), summing to 73 min.", "r²SCAN single point, 7 runs (spin-polarised): from 4.3 min (32 atoms, 392 k-points) to 17 min (96 atoms, 30 k-points, cell with vacuum) on 16 vCPUs (AMD EPYC), summing to 59 min.", "r²SCAN single point, with its SCF unconverged (64 atoms, 42 k-points, spin-polarised, cell with vacuum): 2.0 h on 16 vCPUs (AMD EPYC).", "r²SCAN single point (64 atoms, 42 k-points, spin-polarised, cell with vacuum): 4.1 h on 32 vCPUs (Intel Xeon).", "Together these used 201 vCPU-hours.", "These runs were for 5 cuts of its faces together."]}}